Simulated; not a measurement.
{"formula": "Nb3GeC", "space_group": "Cmcm", "property": "relaxed structure and formation energy", "method": {"name": "r²SCAN", "program": "dft", "known_error": "On alloys and other crystals with few anions or none in our tests, it missed measured formation enthalpies by 0.05 eV per atom and volumes by 1.5% on average. Its competing phases and elements may have used one too. Put on one zero, their energies agreed within 0.13 meV per atom in nine of ten, but about one magnetic run in fifty ended in another state."}, "notes": ["A learned potential took the relaxation's first steps, and DFT finished it. No distortion of lower symmetry was looked for, except any that an order of spins or orbitals brings, so the crystal may be unstable against one.", "The hull is built from a list of measured and predicted phases of these elements, in the same method. Most of those were relaxed by a learned potential and then loosely by DFT, which in a few left the potential's cell as it was.", "In our tests the cohesive energies of 22 transition metals missed by 0.4 eV per atom on average, and a compound carries its elements' errors in proportion.", "The states at the Fermi level are averaged over about 0.1 eV.", "A label such as Nb1 counts that element's sites, in the structure's order.", "The formation energy is relative to bcc Nb, diamond Ge and graphite.", "Our list of phases has no other structure of this formula, so none was compared."], "structure": {"cell": {"a": 3.343, "b": 10.566, "c": 8.358}, "sites": [["Nb", "4c", 0, 0.052, 0.25], ["Nb", "8f", 0, 0.3663, 0.0529], ["Ge", "4c", 0, 0.7445, 0.25], ["C", "4a", 0, 0, 0]], "relaxed_in": "r²SCAN", "before_relaxation": {"source": "a calculated one, made by putting other elements into a structure from the Materials Project or the Crystallography Open Database and relaxing it with the learned potential PET-OMat", "space_group": "Cmcm", "cell": {"a": 3.353, "b": 10.677, "c": 8.39}, "sites": [["Nb", "4c", 0, 0.0541, 0.25], ["Nb", "8f", 0, 0.368, 0.0526], ["Ge", "4c", 0, 0.7456, 0.25], ["C", "4a", 0, 0, 0]]}}, "values": {"formation_energy_eV_per_atom": -0.636, "energy_above_hull_meV_per_atom": 0, "cohesive_energy_eV_per_atom": 6.79, "band_gap_eV": 0.0, "states_at_fermi_level_per_eV_per_atom": 0.45, "unenhanced_sommerfeld_coefficient_mJ_per_K2_per_mol_of_atoms": 1.06, "density_g_per_cm3": 8.17, "volume_Å3_per_atom": 14.76, "magnetic_order": "none", "dimensions_of_bonding": 3, "is_polar": false, "nearest_neighbours_Å": {"Nb–C": 2.16, "Nb–Ge": 2.63}, "neighbours": {"Nb1": "2 C at 2.16 Å (151° apart), 3 Ge (2 at 2.63 and 1 at 3.25 Å) and 10 Nb (4 at 3.06, 4 at 3.15 and 2 at 3.34 Å)", "Nb2": "2 C at 2.23 Å (97° apart), 3 Ge (2 at 2.68 and 1 at 2.79 Å) and 10 Nb at 2.96 to 3.34 Å", "Ge": "9 Nb (8 at 2.63 to 2.79 and 1 at 3.25 Å)", "C": "6 Nb (2 at 2.16 and 4 at 2.23 Å) [CNb₆ octahedron, angles 83 to 97°]"}, "shortest_distances_of_other_pairs_Å": {"Ge–Ge": 3.34}, "lowest_mixture_of_other_formulas": [{"formula": "Nb10Ge6C", "space_group": "P-31m", "share_of_atoms": 0.567, "formation_energy_eV_per_atom": -0.607, "structure_is_from": "the Materials Project"}, {"formula": "Nb2C", "space_group": "Pnma", "share_of_atoms": 0.25, "formation_energy_eV_per_atom": -0.591, "structure_is_from": "the Materials Project"}, {"formula": "Nb6C5", "space_group": "C2/m", "share_of_atoms": 0.183, "formation_energy_eV_per_atom": -0.699, "structure_is_from": "the Materials Project"}], "energy_above_that_mixture_meV_per_atom": -16}, "notes_on_the_results": {"notes": ["The relaxed crystal is itself among the listed phases, one built by analogy with a form of V₃GeC.", "No lower state came from starting with parallel or opposed spins."]}, "run_times": {"relaxation_and_ground_state": ["The learned potential PET-MAD, first guess at the structure, which DFT may not use (10 atoms): 10 s on 4 vCPUs (AMD EPYC).", "r²SCAN single point, 11 runs: from 10 s (10 atoms, 80 k-points, spin-polarised) to 57 s (20 atoms, 144 k-points, spin-polarised, light settings) on 4 vCPUs, summing to 4.8 min.", "r²SCAN relaxation (10 atoms, 288 k-points, 6 steps): 29 s on 4 vCPUs (Intel Xeon Platinum 8259CL).", "r²SCAN relaxation (10 atoms, 600 k-points, 4 steps): 8 s on 16 vCPUs (AMD EPYC).", "r²SCAN single point with band energies (10 atoms, 288 k-points, bands at 274 k-points): 19 s on 4 vCPUs (Intel Xeon 6975P-C).", "Together these used 25 vCPU-minutes."]}}